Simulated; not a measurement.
{"formula": "Na2PuCl5", "space_group": "Cmcm", "property": "refractive index and optical absorption", "method": {"name": "r²SCAN+rVV10 by independent particles, moved to HSE06's gap, without excitons, local fields, phonons or spin–orbit coupling", "program": "dft", "known_error": "We have no test on magnets, and in our tests on 54 other crystals with direct gaps over 1.2 eV, it missed the refractive index measured below the gap by 3% on average."}, "notes": ["Spin–orbit coupling, which is left out, splits a partly filled f shell, and may change the gap and this spectrum markedly.", "The onsets share the error of HSE06's gap. We have no test on such magnets, and in our tests on four magnetic dioxides of actinides HSE06 missed the measured gap by 0.3 eV on average.", "Coordinates of k are in the reciprocal axes of the conventional cell.", "The remaining notes are on the crystal's structure and ground state.", "A partly filled 5f shell has several states in r²SCAN, and a calculation can end in one that is up to 0.1 eV per atom above the lowest, with another gap and another ranking of the magnetic orders.", "r²SCAN puts the filled 5f levels of plutonium too high and the empty ones too low, so the real gap may be much wider than r²SCAN's, as it was by 1.5 to 2 eV in our tests of three dioxides.", "r²SCAN+rVV10 can choose the wrong magnetic order, or give one to a crystal that really has none."], "caution": "Some of these results are doubtful; see the notes after them.", "values": {"refractive_index_at_long_wavelengths": 1.57, "electronic_permittivity": 2.47, "refractive_index_at_589_nm": 1.59, "refractive_index_at_589_nm_by_polarisation": {"along a": 1.57, "along b": 1.59, "along c": 1.61}, "birefringence_at_long_wavelengths": 0.035, "birefringence_at_589_nm": 0.036, "abbe_number": 48, "onset_of_direct_absorption_at_1_per_μm_eV": 3.77, "onset_above_band_gap_eV": 0.16, "onset_of_direct_absorption_at_10_per_μm_eV": 6.19, "direct_absorption_at_589_nm_per_μm": 0, "efficiency_of_an_ideal_solar_cell_0.5_μm_thick_by_direct_absorption_percent": 0.2}, "structure": {"cell": {"a": 5.387, "b": 13.243, "c": 13.575}, "sites": [["Na", "8f", 0, 0.1481, 0.0548], ["Pu", "4c", 0, 0.8053, 0.25], ["Cl", "4c", 0, 0.2511, 0.25], ["Cl", "8f", 0, 0.0463, 0.6199], ["Cl", "8f", 0, 0.3136, 0.5834]], "relaxed_in": "r²SCAN+rVV10", "starting_structure": "a calculated one from the Alexandria database"}, "ground_state": {"method": "r²SCAN+rVV10", "program": "dft", "energy_above_hull_meV_per_atom": 84, "magnetic_order": "ferromagnetic", "kind_of_order_is_decided_in_this_method": false}, "notes_on_the_results": {"notes": ["Every transition is moved up by 2.66 eV, which makes the least direct gap 3.60 eV, as in HSE06. That is also its band gap.", "The transition across r²SCAN+rVV10's least direct gap, at the zone-boundary point k = (0.5, 0.5, 0), is forbidden or nearly so: its Kane energy 2|p|²/m is under 0.01 eV. No transition at that point up to 3.0 eV higher has a mean Kane energy of 1 eV.", "Some polarisation reaches 1 per μm at 3.75 eV, but from 4.77 to 5.90 eV none does, and only at 6.08 eV do they all. By axis, it is first reached at 3.75 eV along a, 5.93 eV along b and 4.17 eV along c. In between, the strongest absorption falls back to 0.00 per μm, at 4.92 eV.", "Up to 11 eV, the mean ε₂, smoothed by 0.1 eV, has peaks of 1.2 at 7.1 eV and 2.5 at 10.2 eV.", "The shift exceeds the gap that it corrects, so the strength of the absorption near the edge is uncertain. Where that absorption is strong, the index is uncertain too, even at long wavelengths. In a magnet one shift for all transitions is crude, and those within an ion's own shell, which colour many such crystals, are missing. With Pu, spin–orbit coupling could lower the edge by anything from almost nothing to about 1.2 eV, and no value from this spectrum is corrected for that. If p, d or f levels of Pu form a band edge, spin–orbit coupling mixes them, which can brighten a weak or forbidden transition, though not one that parity forbids, and can shrink the spread between polarisations. r²SCAN+rVV10 misplaces the f levels of Pu, so the transitions from or to them are unreliable.", "A weaker band lies below the main absorption, and the onset at 1 per μm may be either's.", "The remaining notes are on the crystal's structure and ground state.", "The ground state's moments on plutonium are the spins alone, without the orbital moments that spin–orbit coupling brings. The real moments on plutonium, and their order, may be quite different, or they may vanish.", "The magnetic order is undecided, since the lowest states are too close to rank with confidence."]}, "run_times": {"this_property": ["HSE06 single point with band energies, 2 runs (16 atoms, 24 k-points, bands at 3 k-points, spin-polarised): 5.4 to 5.5 min each on 32 vCPUs (Intel Xeon).", "PBEsol+U single point, 2 runs (16 atoms, 12 k-points, spin-polarised): 35 to 38 s each on 4 vCPUs (Intel Xeon).", "PBEsol+U search for the lowest filling of the orbitals (16 atoms, 12 k-points, spin-polarised, light settings): 2.4 min on 4 vCPUs (Intel Xeon).", "r²SCAN+rVV10 single point with independent-particle optics, 2 runs (16 atoms, 144 k-points, spin-polarised): 1.8 min (1 k-point for the optics, 50 empty bands) and 26 min (109 empty bands, k·p interpolation between the k-points) on 16 vCPUs (Intel Xeon).", "Together these used 13 vCPU-hours."]}}